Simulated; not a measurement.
{"formula": "Al2Si4O10(O2)", "space_group": "P-1", "property": "infrared spectrum", "method": {"name": "r²SCAN+rVV10, from the harmonic vibrations at Γ and the Born charges, with the response to a field in r²SCAN", "program": "dft", "known_error": "In our tests of r²SCAN on 200 measured infrared and Raman lines of 41 crystals, half of the frequencies were within 1.6% and nine in ten within 7%, soft ones worst, but no intensity was compared with a measurement."}, "notes": ["By symmetry, the optical modes are 27Ag, seen in Raman spectra alone; and 24Au, seen in infrared spectra alone.", "Only a few kinds of bond are examined in naming a mode's motion, so it may also stretch others.", "The lines are at their harmonic, transverse frequencies. Stability away from Γ wasn't calculated. Intensities are areas, averaged over directions and for a mole of the formula as it's written. A relative one has the largest as 100, and is null where symmetry forbids the line. Only the main shares of the kinetic energy are given.", "The remaining notes are on the crystal's structure and ground state.", "The gap in r²SCAN+rVV10 is typically 20 to 30% too narrow, by our tests."], "caution": "Some of these results are doubtful; see the notes after them.", "values": {"infrared_active_lines": 24, "strongest_line_cm-1": 1045, "its_intensity_km_per_mol": 2512, "total_intensity_km_per_mol": 12496, "highest_polar_longitudinal_frequency_cm-1": 1221, "lines": [{"frequency_cm-1": 105, "symmetry": "Ag", "relative_intensity": null, "raman_active": true, "kinetic_energy": "O 52%, Si 47%"}, {"frequency_cm-1": 113, "symmetry": "Ag", "relative_intensity": null, "raman_active": true, "kinetic_energy": "O 54%, Si 46%"}, {"frequency_cm-1": 147, "symmetry": "Au", "relative_intensity": 1, "raman_active": false, "kinetic_energy": "O 93%"}, {"frequency_cm-1": 158, "symmetry": "Au", "relative_intensity": 0, "raman_active": false, "kinetic_energy": "O 94%"}, {"frequency_cm-1": 163, "symmetry": "Ag", "relative_intensity": null, "raman_active": true, "kinetic_energy": "O 98%"}, {"frequency_cm-1": 168, "symmetry": "Au", "relative_intensity": 0, "raman_active": false, "kinetic_energy": "O 60%, Al 25%, Si 15%"}, {"frequency_cm-1": 205, "symmetry": "Ag", "relative_intensity": null, "raman_active": true, "kinetic_energy": "O 80%, Si 20%"}, {"frequency_cm-1": 213, "symmetry": "Au", "relative_intensity": 0, "raman_active": false, "kinetic_energy": "O 70%, Al 21%"}, {"frequency_cm-1": 230, "symmetry": "Au", "relative_intensity": 1, "raman_active": false, "kinetic_energy": "O 92%"}, {"frequency_cm-1": 261, "symmetry": "Ag", "relative_intensity": null, "raman_active": true, "kinetic_energy": "O 77%, Si 22%"}, {"frequency_cm-1": 291, "symmetry": "Ag", "relative_intensity": null, "raman_active": true, "kinetic_energy": "O 60%, Al 26%"}, {"frequency_cm-1": 306, "symmetry": "Ag", "relative_intensity": null, "raman_active": true, "kinetic_energy": "O 97%"}, {"frequency_cm-1": 306, "symmetry": "Au", "relative_intensity": 7, "raman_active": false, "kinetic_energy": "O 71%, Al 25%"}, {"frequency_cm-1": 310, "symmetry": "Ag", "relative_intensity": null, "raman_active": true, "kinetic_energy": "O 74%, Al 18%"}, {"frequency_cm-1": 343, "symmetry": "Au", "relative_intensity": 2, "raman_active": false, "kinetic_energy": "O 85%"}, {"frequency_cm-1": 356, "symmetry": "Au", "relative_intensity": 0, "raman_active": false, "kinetic_energy": "O 53%, Si 41%"}, {"frequency_cm-1": 380, "symmetry": "Ag", "relative_intensity": null, "raman_active": true, "kinetic_energy": "Al 46%, O 42%"}, {"frequency_cm-1": 392, "symmetry": "Ag", "relative_intensity": null, "raman_active": true, "kinetic_energy": "O 50%, Si 31%, Al 19%"}, {"frequency_cm-1": 399, "symmetry": "Ag", "relative_intensity": null, "raman_active": true, "kinetic_energy": "O 67%, Si 22%"}, {"frequency_cm-1": 415, "symmetry": "Ag", "relative_intensity": null, "raman_active": true, "kinetic_energy": "O 87%"}, {"frequency_cm-1": 418, "symmetry": "Au", "relative_intensity": 17, "raman_active": false, "kinetic_energy": "O 78%, Si 21%"}, {"frequency_cm-1": 426, "symmetry": "Au", "relative_intensity": 3, "raman_active": false, "kinetic_energy": "O 75%, Al 15%"}, {"frequency_cm-1": 432, "symmetry": "Au", "relative_intensity": 12, "raman_active": false, "kinetic_energy": "O 62%, Si 34%"}, {"frequency_cm-1": 456, "symmetry": "Ag", "relative_intensity": null, "raman_active": true, "kinetic_energy": "O 73%, Si 27%"}, {"frequency_cm-1": 463, "symmetry": "Au", "relative_intensity": 33, "raman_active": false, "kinetic_energy": "O 49%, Al 48%"}, {"frequency_cm-1": 492, "symmetry": "Au", "relative_intensity": 24, "raman_active": false, "kinetic_energy": "O 73%, Si 17%"}, {"frequency_cm-1": 512, "symmetry": "Ag", "relative_intensity": null, "raman_active": true, "kinetic_energy": "O 57%, Al 36%"}, {"frequency_cm-1": 513, "symmetry": "Ag", "relative_intensity": null, "raman_active": true, "kinetic_energy": "O 87%"}, {"frequency_cm-1": 556, "symmetry": "Ag", "relative_intensity": null, "raman_active": true, "kinetic_energy": "Al 52%, O 46%"}, {"frequency_cm-1": 568, "symmetry": "Ag", "relative_intensity": null, "raman_active": true, "kinetic_energy": "Al 52%, O 32%, Si 15%"}, {"frequency_cm-1": 585, "symmetry": "Au", "relative_intensity": 48, "raman_active": false, "kinetic_energy": "O 77%, Al 20%"}, {"frequency_cm-1": 640, "symmetry": "Au", "relative_intensity": 18, "raman_active": false, "kinetic_energy": "O 75%, Al 22%"}, {"frequency_cm-1": 656, "symmetry": "Ag", "relative_intensity": null, "raman_active": true, "kinetic_energy": "O 80%, Al 17%"}, {"frequency_cm-1": 692, "symmetry": "Au", "relative_intensity": 13, "raman_active": false, "kinetic_energy": "O 81%, Al 19%"}, {"frequency_cm-1": 704, "symmetry": "Ag", "relative_intensity": null, "raman_active": true, "kinetic_energy": "O 60%, Si 37%"}, {"frequency_cm-1": 724, "symmetry": "Au", "relative_intensity": 7, "raman_active": false, "kinetic_energy": "Si 41%, O 30%, Al 29%"}, {"frequency_cm-1": 802, "symmetry": "Au", "relative_intensity": 8, "raman_active": false, "kinetic_energy": "Si 83%, O 16%", "motion": "stretches Si–O"}, {"frequency_cm-1": 807, "symmetry": "Ag", "relative_intensity": null, "raman_active": true, "kinetic_energy": "Si 79%, O 21%", "motion": "stretches Si–O"}, {"frequency_cm-1": 829, "symmetry": "Au", "relative_intensity": 3, "raman_active": false, "kinetic_energy": "Si 81%, O 19%", "motion": "stretches Si–O"}, {"frequency_cm-1": 834, "symmetry": "Ag", "relative_intensity": null, "raman_active": true, "kinetic_energy": "Si 82%, O 18%", "motion": "stretches Si–O"}, {"frequency_cm-1": 839, "symmetry": "Ag", "relative_intensity": null, "raman_active": true, "kinetic_energy": "O 95%", "motion": "stretches O–O"}, {"frequency_cm-1": 870, "symmetry": "Au", "relative_intensity": 6, "raman_active": false, "kinetic_energy": "O 74%, Si 25%", "motion": "stretches Si–O"}, {"frequency_cm-1": 928, "symmetry": "Au", "relative_intensity": 87, "raman_active": false, "kinetic_energy": "O 71%, Si 26%", "motion": "stretches Si–O"}, {"frequency_cm-1": 960, "symmetry": "Ag", "relative_intensity": null, "raman_active": true, "kinetic_energy": "O 84%, Si 16%", "motion": "stretches Si–O"}, {"frequency_cm-1": 1045, "symmetry": "Au", "relative_intensity": 100, "raman_active": false, "kinetic_energy": "O 73%, Si 27%", "motion": "stretches Si–O"}, {"frequency_cm-1": 1047, "symmetry": "Ag", "relative_intensity": null, "raman_active": true, "kinetic_energy": "O 73%, Si 27%", "motion": "stretches Si–O"}, {"frequency_cm-1": 1066, "symmetry": "Au", "relative_intensity": 81, "raman_active": false, "kinetic_energy": "O 78%, Si 22%", "motion": "stretches Si–O"}, {"frequency_cm-1": 1067, "symmetry": "Ag", "relative_intensity": null, "raman_active": true, "kinetic_energy": "O 78%, Si 22%", "motion": "stretches Si–O"}, {"frequency_cm-1": 1082, "symmetry": "Ag", "relative_intensity": null, "raman_active": true, "kinetic_energy": "O 68%, Si 32%", "motion": "stretches Si–O"}, {"frequency_cm-1": 1123, "symmetry": "Au", "relative_intensity": 26, "raman_active": false, "kinetic_energy": "O 90%", "motion": "stretches Si–O"}, {"frequency_cm-1": 1126, "symmetry": "Ag", "relative_intensity": null, "raman_active": true, "kinetic_energy": "O 89%", "motion": "stretches Si–O"}]}, "structure": {"cell": {"a": 5.214, "b": 5.222, "c": 9.274, "alpha": 85.96, "beta": 79.53, "gamma": 60.08}, "sites": [["Al", "2i", 0.1857, 0.1854, -0.0002], ["Si", "2i", 0.2394, 0.5065, 0.7033], ["Si", "2i", 0.4151, 0.1499, 0.2978], ["O", "2i", 0.0569, 0.9217, 0.072], ["O", "2i", 0.0624, 0.2839, 0.3643], ["O", "2i", 0.1394, 0.4959, 0.8802], ["O", "2i", 0.3937, 0.174, 0.6367], ["O", "2i", 0.4724, 0.6288, 0.6655], ["O", "2i", 0.4591, 0.1028, 0.1205]], "relaxed_in": "r²SCAN+rVV10", "starting_structure": "a calculated one from the Alexandria database"}, "ground_state": {"method": "r²SCAN+rVV10", "program": "dft", "energy_above_hull_meV_per_atom": 82, "magnetic_order": "none"}, "notes_on_the_results": {"notes": ["The second strongest line, at 928 cm⁻¹, is 87% as strong as the strongest, so a small error could make them change places.", "The Born charges, as means over directions and each element's atoms, are 2.72 for Al, 3.30 for Si and −1.55 for O. A line's dipole needn't follow from the mean Born charges, since their principal values run from −2.97 to −0.55 for O."]}, "run_times": {"this_property": ["r²SCAN+rVV10 finite-difference Γ-point phonons with their ground state (18 atoms, 60 k-points): 3.1 min on 16 vCPUs (AMD EPYC).", "r²SCAN DFPT permittivity and Born charges with their ground state (18 atoms, 60 k-points, further k-points of its own for the field's response): 16 s on 4 vCPUs (Intel Xeon 6975P-C).", "Together these used 51 vCPU-minutes."]}}